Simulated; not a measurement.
{"property": "migration barrier of a dopant or an impurity", "host": "GaAs", "host_structure": "zinc-blende", "guest": "Li", "defect": "interstitial Li", "charge": 1, "unpaired_electrons": 0, "choice_of_charge": "Only this charge was tried. It needn't be the stable one at a given Fermi level.", "definition": "The highest point of the lowest path that was found on which the guest can travel without end in at least one direction, counted from the defect's lowest form (a form is a relaxed local minimum), at a fixed charge and spin. As for diffusion in equilibrium, the path needn't pass through that form, though a guest that starts there has to get out of it first. The guest may take a host atom's site while that atom stays beside it (within 3.3 Å for the lowest form, unless the path has a lower one, and about 4.7 Å on the way, or 0.3 Å more in the larger cell). It leaves out the energy to form the defect, and any trapping at others.", "method": "Plane-wave PAW DFT in our DFT code, on the host's r²SCAN lattice, with the supercell fixed and all atoms free. Forms were relaxed from many starts and joined by climbing-image elastic bands, in r²SCAN at 420 eV, in 64 sites with 2×2×2 k-points. The search then went on from its low forms and hops in 216 sites with one mean-value k-point. In all it took 44 relaxations and 10 bands in r²SCAN. r²SCAN's barrier is from single points on the deciding structures, at 520 eV with 2×2×2 k-points. HSE06's adds to each of those the change from r²SCAN to HSE06 in the 64-site cell, where both relaxed the forms and the bands. HSE06 had no search of its own. The barrier has no spin polarisation. Single points at 420 eV, with the searches' k-points, then tested the lowest form and the highest saddle against r²SCAN's triplet and, if that lay under 2.5 eV above, against a start with opposite spins. Warnings about magnetism can come from those. A charged cell has a uniform background, and no correction, which would nearly cancel in a barrier. There is no zero-point, thermal, spin–orbit or added dispersion term.", "known_errors": "Against measured barriers of interstitials, r²SCAN missed 13 in covalent semiconductors, mostly silicon, by 0.11 eV on average (at worst 0.75 too low); 5 of H, Li and He in TiO₂, SnO₂ and In₂O₃ by 0.42 eV on average (at worst 1.15 too low); and 10 loosely measured ones, most in nitrides, by 0.43 eV on average (at worst 1.15 too low). HSE06 did about as well. None was of a halogen or in HfO₂, ZrO₂ or Al₂O₃, and a measured barrier can include trapping or be along a harder direction. The search can miss a lower form or path. A second one, with other random starts and twice the effort, moved 3 of 97 barriers by over 0.1 eV. VASP, on the same structures, came within 0.02 eV of 18 r²SCAN barriers of closed-shell defects in hosts with a gap, on average, and 0.11 at worst.", "migration_barrier_eV": {"r2SCAN": 0.52, "HSE06": 0.52}, "r2SCAN_barrier_is_for_travel": "in all three dimensions", "directions": {"about": "These are r²SCAN's as relaxed, and those by extent count from form A. Directions and planes are in the conventional cell, and stand for their equivalents, which together may span more dimensions than one path does. All but the lowest had a lighter search, and so are upper bounds.", "r2SCAN_barriers_by_extent_of_travel_eV": {"in all three dimensions": 0.52}}, "path": {"about": "Structures and energies here are r²SCAN's as relaxed, before the final single points, and energies count from form A. A letter stands for all of a form's copies by symmetry, and a hop may be taken either way. Up to five of the lowest forms are listed, with those on the path. Other atoms than those named may lie well off their sites.", "forms": {"A": {"r2SCAN_energy_eV": 0.0, "is": "Li between the sites. Nearest to the guest are 4 As at 2.50 Å and 6 Ga at 2.89 Å."}, "B": {"r2SCAN_energy_eV": 0.13, "is": "Li between the sites. Nearest to the guest are 4 Ga at 2.58 to 2.59 Å and 6 As at 2.83 Å."}}, "hops": [{"hop": 1, "between": ["A", "B"], "largest_moves": "Li by 2.5 Å", "r2SCAN_energies_along_it_eV": [0.0, 0.27, 0.52, 0.41, 0.22, 0.13], "is_the_highest": true}], "a_sequence_of_hops_that_repeats": [1, 1], "at_the_highest_saddle": "Nearest to the guest are 3 As at 2.41 to 2.42 Å and 3 Ga at 2.51 Å."}, "r2SCAN_as_relaxed_by_sites_in_the_supercell_eV": {"64": 0.52, "216": 0.52, "64, for the larger cell's form and saddle": 0.52}, "structures": {"about": "The cells are the host's r²SCAN ones. The atoms are those within 4.5 Å of the guest, in Å from it, as r²SCAN relaxed them. The saddle needn't lie beside the lowest form.", "space_group": "F-43m (216)", "conventional_cell_ang": [[5.667, 0.0, 0.0], [0.0, 5.667, 0.0], [0.0, 0.0, 5.667]], "supercell_ang": [[0.0, 0.0, 17.001], [17.001, 0.0, 0.0], [0.0, 17.001, 0.0]], "lowest_form": ["Li 0.00 0.00 0.00", "As 1.44 1.44 1.44", "As -1.44 1.44 -1.44", "As 1.44 -1.44 -1.45", "As -1.45 -1.45 1.44", "Ga 0.00 0.00 2.89", "Ga 0.00 2.89 0.00", "Ga 0.00 -2.89 0.00", "Ga 2.89 0.00 0.00", "Ga -2.89 0.00 0.00", "Ga 0.00 0.00 -2.89"], "highest_saddle": ["Li 0.00 0.00 0.00", "As -0.72 0.72 -2.19", "As 2.19 0.72 0.72", "As -0.72 -2.19 0.72", "Ga -2.25 -0.79 -0.78", "Ga 0.78 -0.79 2.25", "Ga 0.79 2.25 -0.79", "Ga -2.10 2.10 2.10", "As -0.69 3.54 0.69", "As -3.54 0.69 0.69", "As -0.69 0.69 3.54", "As 2.13 -2.13 -2.13", "Ga 0.72 -0.73 -3.57", "Ga 3.57 -0.73 -0.72", "Ga 0.72 -3.57 -0.72"]}, "warnings_in_any_run_including_those_set_aside": {"cutoff_below_recommended": "The cutoff of 420 eV is below the recommended 500 eV.", "neb_end_point": "The first end point is at least 0.133 eV higher than another geometry on the same side of the energy maximum, so the barrier from this end point is underestimated.", "lost_moment": "An atom or the cell lost its initial magnetic moment."}, "run_times": ["a first look at one charge, with several r²SCAN relaxations side by side, in our DFT code (65 atoms): 487 s on 16 vCPUs (AMD EPYC).", "a stretch of the search, which is many r²SCAN relaxations and elastic bands, in our DFT code, 2 runs (65 atoms): 388 to 3,278 s each on 16 vCPUs (AMD EPYC).", "r²SCAN single point, in our DFT code, 2 runs (65 atoms): 64 to 65 s each on 16 vCPUs (AMD EPYC).", "a stretch of the search, which is many r²SCAN relaxations and elastic bands, in our DFT code (217 atoms): 1,822 s on 32 vCPUs (AMD EPYC).", "r²SCAN single point, at the higher cutoff and on the finer mesh, in our DFT code, 3 runs (217 atoms): 531 to 715 s each on 16 vCPUs (AMD EPYC).", "relaxations in r²SCAN and then in HSE06, in our DFT code, 2 runs (65 atoms): 343 s each on 16 vCPUs (AMD EPYC).", "elastic bands in r²SCAN and then in HSE06, with their ends' relaxations, in our DFT code (65 atoms): 1,154 s on 16 vCPUs (AMD EPYC).", "HSE06 single point, in our DFT code (65 atoms): 270 s on 16 vCPUs (AMD EPYC).", "r²SCAN single points that test a closed shell against spin-polarised states, in our DFT code (217 atoms): 829 s on 32 vCPUs (AMD EPYC).", "r²SCAN and HSE06 single points that test a closed shell against spin-polarised states, in our DFT code, 2 runs (65 atoms): 1,597 to 1,819 s each on 16 vCPUs (AMD EPYC)."]}